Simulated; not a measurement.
{"subject": "A step of wet etching: the Ga–P bond of Ga(OH)₂(H₂O)–PH₂, attacked in water by water, with 1 further water molecule", "context": "The cluster is a free molecule that stands for one site of GaP, with no lattice to hold it. A metal starts with at most four neighbours here, fewer than it has in many solids, and so may react far more easily than its film. Its levels include its uptake of water, which is taken to be fast, so they aren't like for like with a nonmetal's. It can take up only the case's own few waters, which it shares with any second metal, so it may still have too few. The etchant is met in rinses and every aqueous bath. Clusters and etchants are crossed systematically, so this needn't be a workable etch, and one step's rate isn't a film's etch rate.", "cluster_smiles": "[OH][Ga:1]([OH])(<-[OH2])[PH2:2]", "etchant_smiles": "[OH2:3]", "numbered_atoms": "1 is the centre, 2 leaves it, and 3 or an atom like it attacks. Protons on N, O, S and halogens are free to move, so the names are of the starting forms.", "total_charge": 0, "method": {"search": "A learned potential (OrbMol-v2), with a correction for the solvent that we fitted to DFT, searched at random for the complexes, intermediates and saddles, with protons passing directly or by way of the other molecules. It kept only paths on which the named etchant breaks the named bond, though a water may bind the centre too, and which leave the cluster's other bonds whole. So an attack by another of the molecules, on another bond or on a capping group may be faster. Most of that search ran on a quicker network that we taught to copy the potential, which then refined the lowest. A second search tried more of the waters on each metal, and other ways of sharing them and their protons, at the minima and saddles of the likelier paths, and a third did so again at those that then seemed to decide the barrier. DFT converged those that seemed clearly lower, and ωB97M-V chose among them. B3LYP-D4 binds each of a metal's ligands about 10 kJ/mol more weakly than ωB97M-V. That, and its liking for H₃O⁺, were then allowed for in choosing those forms, the paths and the side wells. All structures are closed shells, so no path by way of radicals, or of the solid's own electrons and holes, was searched.", "structures_and_vibrations": "B3LYP-D4 in PySCF, in a C-PCM continuum of water with SMD's radii (but at least 2 Å for metals), then converged the lowest candidates, followed each saddle downhill to both its ends by relaxations in short steps, and gave the vibrations, by differences of its forces. Its basis is def2-SVP on H to F, and def2-TZVP on heavier atoms without the main groups' f functions, with diffuse functions on N, chalcogens and halogens. Every structure, vibration and energy here is from DFT or beyond. ", "energies": "Final energies are single points by PySCF, in the def2-TZVPD basis with density fitting, in SMD's continuum of water at 25 °C, with SMD18's radii for Br and I and at least 2 Å for each metal. Elements past Kr have def2's scalar-relativistic core potentials, and there is no other relativity, no spin–orbit coupling and no counterpoise correction. The second continuum is C-PCM, with 1.2 times the van der Waals radii (1.32 Å for H, and at least 2.4 Å for metals) and no surface tensions. The values in a vacuum are on the same structures. There most ions with two or more negative charges don't bind their last electrons, which only the basis holds in. CCSD(T) is a composite estimate of its basis limit in a vacuum, with ωB97M-V's solvation energy added: Hartree–Fock in quadruple zeta, MP2's correlation extrapolated from triple and quadruple zeta (both by PySCF), and Psi4's DLPNO-CCSD(T) less its local MP2 in triple zeta, with its normal cut-offs, but for a tight one on pairs and looser ones on triples. The bases are jun-cc-pV(n+d)Z for H, B to F and Al to Cl, cc-pwCVnZ for the d block, and aug-cc-pwCVnZ less its highest diffuse shell for the heavier p block, with core potentials from Cu on. The d block's outer cores and the heavier p block's d shells are correlated, and other cores are frozen. On 14 small reactions of ours, the local approximation was 0.014 eV (0.6% of their mean size) from canonical CCSD(T) on average, and at most 0.04 eV (3%), and bound every complex a little too weakly.", "charges_and_bond_orders": "Charges, Wiberg's bond orders (both in intrinsic atomic orbitals) and frontier levels are ωB97M-V's in SMD. Atoms are numbered by their lines in that point's own structure, and angles are in degrees.", "free_energies": "A free energy adds to each method's energy the zero-point and thermal terms of a rigid rotor and harmonic oscillator, with Grimme's free-rotor entropy for soft modes, at 1 mol/L. Each state is the lowest arrangement that was found for it, with no symmetry number or entropy of conformers, so values are for one bond. Changes of conformer and of hydrogen bonds, the moves of protons away from an intermediate's centre or within the reactants' and products' complexes, and a metal's uptake of water are all taken to be fast.", "barriers_and_rates": "The barrier is the largest rise in free energy along the path, from the separate reactants, their complex, or any intermediate that is reached before that rise's top. B3LYP-D4, with estimated thermal terms, judges which minima off the path are so reached. But where such a minimum seemed deep enough to raise the barrier, and its way in lay within about 30 kJ/mol of that top, ωB97M-V at 25 °C settles it for all methods. Every method's barrier is along the path that is lowest by ωB97M-V, which needn't be its own lowest. Rates are Eyring's, with no tunnelling or recrossing. The continuum is that of pure water at 25 °C at every temperature, which is a rough stand-in for a hot or concentrated bath, and its own entropy is counted in the energy. Bringing molecules together costs a gas's entropy here, so a barrier from the separate reactants probably grows too fast with temperature, by roughly 15 kJ/mol in 100 K, and these rates give no reliable activation energy."}, "known_errors": "These calculations missed their check against measurements, in every method. On 31 measured rates of molecules in water, ωB97M-V's barriers are 13 kJ/mol (17%) off on average, which is over a hundredfold in rate. It orders 49 of 53 clearly different pairs of molecules' rates rightly, but its differences are about as far off as the measured ones are large. Against 19 etch rates of Si, Ge and their compounds, each taken as one site's barrier, it's 27 kJ/mol (30%) off, and orders only 16 of 21 clear pairs rightly, so it doesn't predict selectivities. Its 22 activation energies are 30 kJ/mol (51%) too low on average. No molecule tested an oxidation, fluoride's attack on Si, or any bond of Si or Ge but Si–O, and nothing tested HfO₂, ZrO₂, a low-k film or any III–V compound but AlN. For metals, ωB97M-V's barriers are 15 kJ/mol (29%) too low on average for eight exchanges on dissolved Al and Ga. Against nine etch rates of metals' oxides they are 44 (54%) too low, and order only 8 of 14 clear pairs rightly. In our own tests, three new searches in place of the one, with an earlier and less thorough way of following them up, moved 102 barriers by 4 kJ/mol (6%) on average, 13 of them by over 10, and by at most 26. Converging and vibrating the structures again in a triple-zeta basis on every atom moved 21 smaller cases' barriers by 1.2 kJ/mol (1.4%) on average, and by at most 4. The forces leave out the grid's response. Adding it, on a finer grid, moved 34 structures' free energies by 0.3 kJ/mol on average (0.4% of a typical barrier), and by at most 3.", "separate_reactants": {"about": "The zero of every level is the cluster alone at 1 mol/L, and the etchant together with its waters at 27.7 mol/L, which is pure water's 55.3 shared among such clusters, each in the continuum. Its metal has taken up no more water there, so the other levels include any that it then binds.", "cluster": {"centre": "Ga2", "centre's_charge": 1.12, "centre's_neighbours": [{"atoms": "Ga2–P5", "group": "PH₂, which leaves", "length_ang": 2.334, "bond_order": 0.93, "charge": -0.23}, {"atoms": "Ga2–O1", "group": "OH", "length_ang": 1.851, "bond_order": 0.69, "charge": -0.94, "hydrogen_bonds_accepted": 0, "angle_from_the_leaving_atom": 122}, {"atoms": "Ga2–O3", "group": "OH", "length_ang": 1.849, "bond_order": 0.69, "charge": -0.94, "hydrogen_bonds_accepted": 0, "angle_from_the_leaving_atom": 123}, {"atoms": "Ga2–O4", "group": "OH₂", "length_ang": 2.085, "bond_order": 0.33, "charge": -0.68, "hydrogen_bonds_accepted": 0, "angle_from_the_leaving_atom": 106}], "highest_filled_eV": -9.185, "lowest_empty_eV": 0.52}, "etchant_with_its_waters": {"molecules": "2 H₂O", "highest_filled_eV": -11.431}}, "mechanism": "hydrolysis, in which the metal's uptake of water isn't counted as a step of its own", "lowest_path_found": [{"point": "the reactants' complex", "molecules": "GaH₆PO₃ + 2 H₂O", "free_energy_at_25_C_kJ_per_mol": {"ωB97M-V": 2.4, "PBE0-D3(BJ)": -5.3, "r²SCAN-D4": -7.5, "LC-ωPBE-D3(BJ)": 2.1, "CCSD(T)": 6.7, "ωB97M-V in C-PCM": -7.1}, "energy_without_thermal_terms_by_ωB97M-V_kJ_per_mol": -45.7, "centre": "Ga2", "centre's_charge": 1.11, "centre's_neighbours": [{"atoms": "Ga2–P5", "group": "PH₂, which leaves", "length_ang": 2.338, "bond_order": 0.94, "charge": -0.23}, {"atoms": "Ga2–O1", "group": "OH₂", "length_ang": 2.021, "bond_order": 0.39, "charge": -0.71, "hydrogen_bonds_accepted": 0, "angle_from_the_leaving_atom": 105}, {"atoms": "Ga2–O3", "group": "OH", "length_ang": 1.869, "bond_order": 0.63, "charge": -0.89, "hydrogen_bonds_accepted": 1, "angle_from_the_leaving_atom": 122}, {"atoms": "Ga2–O4", "group": "OH", "length_ang": 1.852, "bond_order": 0.69, "charge": -0.94, "hydrogen_bonds_accepted": 0, "angle_from_the_leaving_atom": 122}]}, {"point": "saddle 1", "what": "Between the two ends of its descents, H11 moves from O4 to O6, H15 moves from O6 to O7 and H16 moves from O7 to P5.", "unstable_mode_per_cm": "1140i", "that_mode_mostly_changes": ["O7–H16", "P5–H16"], "free_energy_at_25_C_kJ_per_mol": {"ωB97M-V": 75.2, "PBE0-D3(BJ)": 54.8, "r²SCAN-D4": 48.6, "LC-ωPBE-D3(BJ)": 60.7, "CCSD(T)": 81.2, "ωB97M-V in C-PCM": 70.3}, "energy_without_thermal_terms_by_ωB97M-V_kJ_per_mol": 38.2, "centre": "Ga2", "centre's_charge": 1.16, "centre's_neighbours": [{"atoms": "Ga2–P5", "group": "PH₂, which leaves", "length_ang": 2.378, "bond_order": 0.75, "charge": -0.04}, {"atoms": "Ga2–O1", "group": "OH", "length_ang": 1.862, "bond_order": 0.66, "charge": -0.95, "hydrogen_bonds_accepted": 0, "angle_from_the_leaving_atom": 113}, {"atoms": "Ga2–O3", "group": "OH", "length_ang": 1.86, "bond_order": 0.67, "charge": -0.95, "hydrogen_bonds_accepted": 0, "angle_from_the_leaving_atom": 116}, {"atoms": "Ga2–O4", "group": "OH", "length_ang": 1.888, "bond_order": 0.6, "charge": -0.9, "hydrogen_bonds_accepted": 1, "angle_from_the_leaving_atom": 102}], "other_changing_bonds": [{"atoms": "P5–H16", "length_ang": 1.692, "bond_order": 0.54}, {"atoms": "O6–H15", "length_ang": 1.56, "bond_order": 0.18}, {"atoms": "O7–H15", "length_ang": 1.026, "bond_order": 0.66}, {"atoms": "O7–H16", "length_ang": 1.253, "bond_order": 0.38}]}, {"point": "intermediate 1", "what": "an intermediate with the bond whole, and no new group other than water on the metal", "molecules": "GaH₆PO₃ + 2 H₂O", "free_energy_at_25_C_kJ_per_mol": {"ωB97M-V": 21.2, "PBE0-D3(BJ)": 15.5, "r²SCAN-D4": 10.5, "LC-ωPBE-D3(BJ)": 9.6, "CCSD(T)": 21.5, "ωB97M-V in C-PCM": 17.8}, "energy_without_thermal_terms_by_ωB97M-V_kJ_per_mol": -19.2, "centre": "Ga2", "centre's_charge": 1.23, "centre's_neighbours": [{"atoms": "Ga2–P5", "group": "PH₃, which leaves", "length_ang": 2.451, "bond_order": 0.6, "charge": 0.28}, {"atoms": "Ga2–O1", "group": "OH", "length_ang": 1.85, "bond_order": 0.66, "charge": -0.89, "hydrogen_bonds_accepted": 1, "angle_from_the_leaving_atom": 107}, {"atoms": "Ga2–O3", "group": "OH", "length_ang": 1.841, "bond_order": 0.71, "charge": -0.93, "hydrogen_bonds_accepted": 0, "angle_from_the_leaving_atom": 109}, {"atoms": "Ga2–O4", "group": "OH", "length_ang": 1.852, "bond_order": 0.65, "charge": -0.9, "hydrogen_bonds_accepted": 1, "angle_from_the_leaving_atom": 105}]}, {"point": "saddle 2", "what": "Between the two ends of its descents, Ga2–P5 breaks.", "unstable_mode_per_cm": "103i", "that_mode_mostly_changes": ["Ga2–P5"], "free_energy_at_25_C_kJ_per_mol": {"ωB97M-V": 11.6, "PBE0-D3(BJ)": 18.4, "r²SCAN-D4": 7.7, "LC-ωPBE-D3(BJ)": 13.8, "CCSD(T)": 18.6, "ωB97M-V in C-PCM": 3.3}, "energy_without_thermal_terms_by_ωB97M-V_kJ_per_mol": -26.6, "note": "By ωB97M-V, with the thermal terms, it lies under a neighbouring minimum, and so is no barrier from that side.", "centre": "Ga2", "centre's_charge": 1.32, "centre's_neighbours": [{"atoms": "Ga2–P5", "group": "PH₃, which leaves", "length_ang": 3.293, "bond_order": 0.17, "charge": 0.1}, {"atoms": "Ga2–O1", "group": "OH", "length_ang": 1.858, "bond_order": 0.63, "charge": -0.9, "hydrogen_bonds_accepted": 1, "angle_from_the_leaving_atom": 83}, {"atoms": "Ga2–O3", "group": "OH", "length_ang": 1.84, "bond_order": 0.69, "charge": -0.94, "hydrogen_bonds_accepted": 0, "angle_from_the_leaving_atom": 77}, {"atoms": "Ga2–O4", "group": "OH₂", "length_ang": 2.018, "bond_order": 0.39, "charge": -0.7, "hydrogen_bonds_accepted": 0, "angle_from_the_leaving_atom": 179}, {"atoms": "Ga2–O7", "group": "OH", "length_ang": 1.837, "bond_order": 0.69, "charge": -0.94, "hydrogen_bonds_accepted": 0, "angle_from_the_leaving_atom": 85}]}, {"point": "the products' complex", "molecules": "GaH₅O₄ + H₃P + H₂O", "free_energy_at_25_C_kJ_per_mol": {"ωB97M-V": 4.4, "PBE0-D3(BJ)": 6.9, "r²SCAN-D4": -1.2, "LC-ωPBE-D3(BJ)": 3.9, "CCSD(T)": 7.8, "ωB97M-V in C-PCM": -3.5}, "energy_without_thermal_terms_by_ωB97M-V_kJ_per_mol": -30.7, "centre": "Ga2", "centre's_charge": 1.4, "centre's_neighbours": [{"atoms": "Ga2–P5", "group": "PH₃, which leaves", "length_ang": 4.316, "bond_order": 0, "charge": 0.06}, {"atoms": "Ga2–O1", "group": "OH", "length_ang": 1.836, "bond_order": 0.7, "charge": -0.94, "hydrogen_bonds_accepted": 0}, {"atoms": "Ga2–O3", "group": "OH", "length_ang": 1.85, "bond_order": 0.66, "charge": -0.91, "hydrogen_bonds_accepted": 1}, {"atoms": "Ga2–O4", "group": "OH", "length_ang": 1.835, "bond_order": 0.7, "charge": -0.94, "hydrogen_bonds_accepted": 0}, {"atoms": "Ga2–O7", "group": "OH₂", "length_ang": 1.994, "bond_order": 0.39, "charge": -0.7, "hydrogen_bonds_accepted": 0}]}], "barrier": {"at_25_C_kJ_per_mol": {"ωB97M-V": 75.2, "PBE0-D3(BJ)": 60.1, "r²SCAN-D4": 56.1, "LC-ωPBE-D3(BJ)": 60.7, "CCSD(T)": 81.2, "ωB97M-V in C-PCM": 77.3}, "range_over_the_methods_kJ_per_mol": 25.1, "that_range_as_percent_of_ωB97M-V's_barrier": 33, "by_ωB97M-V_it_runs": "from the separate reactants to saddle 1", "its_parts_by_ωB97M-V_kJ_per_mol": {"energy_in_a_vacuum": 10.2, "the_continuum": 28.0, "zero_point_energy": -3.4, "thermal_enthalpy": -5.0, "minus_T_times_entropy": 45.5}, "the_same_rise_by_the_structures'_B3LYP-D4_kJ_per_mol": 57.7}, "rates": [{"celsius": 25, "barrier_by_ωB97M-V_kJ_per_mol": 75.2, "log10_of_the_rate_per_second_in_pure_water": {"ωB97M-V": -0.4, "PBE0-D3(BJ)": 2.3, "r²SCAN-D4": 3.0, "LC-ωPBE-D3(BJ)": 2.2, "CCSD(T)": -1.4, "ωB97M-V in C-PCM": -0.8}}, {"celsius": 80, "barrier_by_ωB97M-V_kJ_per_mol": 83.8, "log10_of_the_rate_per_second_in_pure_water": {"ωB97M-V": 0.5, "PBE0-D3(BJ)": 3.5, "r²SCAN-D4": 4.4, "LC-ωPBE-D3(BJ)": 2.6, "CCSD(T)": -0.4, "ωB97M-V in C-PCM": 1.2}}, {"celsius": 160, "barrier_by_ωB97M-V_kJ_per_mol": 96.2, "log10_of_the_rate_per_second_in_pure_water": {"ωB97M-V": 1.4, "PBE0-D3(BJ)": 3.8, "r²SCAN-D4": 4.6, "LC-ωPBE-D3(BJ)": 3.1, "CCSD(T)": 0.6, "ωB97M-V in C-PCM": 2.0}}], "net_reaction": {"about": "That bond's reaction with the neutral reagent, between separate molecules in the continuum with no explicit water, each at 1 mol/L but for water, which is pure. Against eight measured equilibria, ωB97M-V's net reactions are 28 kJ/mol (109%) too favourable for the four in which HF replaces a borate's OH, and 6 (47%) off on average for the rest.", "smiles": "O + [OH][Ga]([OH])(<-[OH2])[PH2] >> P + [OH][Ga]([OH])([OH])<-[OH2]", "free_energy_at_25_C_kJ_per_mol": {"ωB97M-V": -19.5, "PBE0-D3(BJ)": -9.1, "r²SCAN-D4": -17.5, "LC-ωPBE-D3(BJ)": -17.4, "CCSD(T)": -17.9, "ωB97M-V in C-PCM": -21.0}, "energy_without_thermal_terms_by_ωB97M-V_kJ_per_mol": -0.2}, "starts_in_the_search": 10418, "series": ["Ga(OH)₂(H₂O) bound to an element of group V, in which what changes is the group that leaves", "M(OH)₂(H₂O)–PH₂, in which what changes is the element M", "Ga(OH)₂(H₂O)–PH₂ with each etchant"], "structures_ang": {"the separate cluster": ["O -1.151 -0.376 1.801", "Ga -0.416 0.372 0.276", "O -0.012 2.095 0.812", "O 1.518 -0.405 0.326", "P -1.247 -0.120 -1.848", "H -1.547 -1.241 1.620", "H 0.282 2.644 0.070", "H 1.588 -1.322 0.006", "H 1.930 -0.399 1.209", "H -0.044 0.250 -2.509", "H -0.902 -1.498 -1.764"], "the reactants' complex": ["O 0.748 -1.117 -0.883", "Ga 1.070 0.565 0.190", "O -0.536 1.507 0.028", "O 0.919 -0.117 1.905", "P 3.088 1.415 -0.629", "O -2.731 0.049 0.423", "O -1.510 -2.238 -0.295", "H -0.131 -1.589 -0.673", "H -0.564 2.048 -0.775", "H 1.737 -0.550 2.189", "H 0.791 -1.003 -1.847", "H 2.945 2.660 0.044", "H 2.509 1.884 -1.841", "H -1.934 0.640 0.293", "H -2.961 0.134 1.361", "H -1.408 -2.829 0.467", "H -2.032 -1.458 0.040"], "saddle 1": ["O -1.851 0.315 -2.133", "Ga -0.073 0.414 -1.591", "O 0.801 0.862 -3.170", "O 0.179 1.729 -0.260", "P 0.687 -1.548 -0.482", "O -0.561 1.129 2.203", "O 0.084 -1.364 2.384", "H -2.429 0.050 -1.403", "H 1.762 0.875 -3.048", "H -0.091 2.610 -0.560", "H -0.320 1.389 1.260", "H 2.059 -1.685 -0.774", "H 0.167 -2.660 -1.174", "H -1.519 1.256 2.272", "H -0.179 -0.373 2.386", "H 0.386 -1.555 1.183", "H 0.900 -1.442 2.908"], "intermediate 1": ["O 1.650 -0.320 0.939", "Ga 0.942 -0.509 -0.760", "O 1.864 -1.760 -1.747", "O 0.796 1.208 -1.438", "P -1.364 -1.288 -0.477", "O -0.212 0.905 2.480", "O -1.170 2.295 0.213", "H 0.510 0.440 1.979", "H 1.455 -1.905 -2.614", "H -2.000 -0.857 0.698", "H 0.531 1.201 -2.371", "H -2.257 -0.890 -1.487", "H -1.538 -2.682 -0.438", "H -0.894 1.861 1.050", "H 0.248 1.487 3.103", "H -0.500 1.981 -0.437", "H 1.939 -1.168 1.308"], "saddle 2": ["O 0.052 -0.179 1.285", "Ga 0.255 -0.012 -0.554", "O -0.735 -1.136 -1.623", "O 2.103 -0.815 -0.667", "P -2.789 1.226 -0.348", "O 2.390 -1.364 1.886", "O 0.709 1.653 -1.185", "H -0.780 -0.619 1.519", "H -0.262 -1.969 -1.775", "H 2.771 -0.236 -1.070", "H 2.428 -1.054 0.256", "H -3.290 2.358 0.345", "H -3.650 1.357 -1.468", "H 1.491 -0.939 1.907", "H -3.594 0.279 0.335", "H 2.968 -0.778 2.399", "H -0.066 2.230 -1.245"], "the products' complex": ["O -1.164 -1.116 -1.383", "Ga 0.379 -0.123 -1.408", "O 1.874 -1.170 -1.102", "O 0.642 1.110 -2.742", "P -2.434 0.127 1.855", "O 2.552 -0.167 1.322", "O 0.370 0.907 0.300", "H 1.163 0.628 0.853", "H 2.495 -1.148 -1.846", "H -3.004 0.618 3.056", "H -0.198 1.427 -3.108", "H -2.573 -1.248 2.170", "H -3.614 0.223 1.075", "H 3.335 0.404 1.316", "H 2.552 -0.629 0.443", "H -1.933 -0.591 -1.647", "H -0.441 0.748 0.846"]}, "run_times": ["search by a learned potential (OrbMol-v2) plus a model of solvation, 5 runs (6 to 17 atoms): 49 to 1,142 s each on 16 vCPUs (AMD EPYC, Intel Xeon).", "convergence of saddles, with the descents to their ends, by B3LYP-D4 in C-PCM water, in PySCF, 3 runs (17 atoms): 249 to 573 s each on 8 vCPUs (AMD EPYC).", "relaxation of the lowest candidates by B3LYP-D4 in C-PCM water, in PySCF, 3 runs (17 atoms): 148 to 236 s each on 8 vCPUs (AMD EPYC, Intel Xeon).", "vibrations by B3LYP-D4 in C-PCM water, in PySCF, 5 runs (17 atoms): 187 to 357 s each on 16 vCPUs (AMD EPYC, Intel Xeon).", "def2-TZVPD single points in PySCF, in four functionals in SMD water, and in ωB97M-V also in C-PCM and a vacuum, 11 runs (3 to 17 atoms): 18 to 377 s each on 4 vCPUs (AMD EPYC, Intel Xeon).", "relaxation of the lowest candidates by B3LYP-D4 in C-PCM water, in PySCF, 5 runs (3 to 11 atoms): 14 to 141 s each on 4 vCPUs (AMD EPYC).", "vibrations by B3LYP-D4 in C-PCM water, in PySCF, 5 runs (3 to 11 atoms): 7 to 197 s each on 4 vCPUs (AMD EPYC).", "search by a learned potential (OrbMol-v2) plus a model of solvation, 4 runs (3 to 10 atoms): 10 to 220 s each on 4 vCPUs (AMD EPYC)."]}